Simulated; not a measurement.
{"step": "SiI3N(C(CH3)(NCH3))(CH3)* → Me-amd* + SiI3*", "abbreviations": {"Me-amd": "N,N'-dimethylacetamidinate, C4H9N2"}, "face": "δ-Ni₂Si(100)", "about": "Part of a network of reactions for the thermal atomic layer deposition of Ni2Si on itself. The slab was cut from the crystal at rev-vdW-DF2's lattice (a = 5.016, b = 3.715, c = 7.040 Å), and is 6.9 Å thick, with its lowest 44% of atoms held and Ni outermost. In rev-vdW-DF2 it had the lowest surface energy, by only 1 to 3%, of 57 endings of 9 low-index faces that aren't polar, each in its smallest cell, at chemical potentials midway between those of the film's equilibria with its two neighbouring solids. In rev-vdW-DF2's tests of this slab with Cl, CO and an adatom, a finer k-mesh than the energies' moved an energy of adsorption by up to 0.007 eV (0.5%), a wider cell (where the site was the same) by 0.009 eV (0.7%), and more held layers by 0.07 eV (5.0%), where the percentages are of those energies' mean size. The film is taken to be this form of the crystal, though it may grow in another, or be amorphous.", "method": "Plane-wave PAW DFT in our DFT code. rev-vdW-DF2 made the structures and vibrations, from starts that learned potentials proposed, and r²SCAN+rVV10, optB88-vdW and RPBE are single points on those structures. optB88-vdW is close kin to rev-vdW-DF2, so their agreement shows little, and RPBE has no dispersion, so it binds large fragments too weakly. A star marks what is adsorbed. Each fragment is alone in its cell on a clean face, where a film that grows is crowded and rough. Energies are electronic, with no zero-point energy unless they say so. The slab is Ni72Si36, with its lowest 48 atoms held, in a cell of 1.57 nm² by 25 Å, with a dipole correction. Its k-mesh is 2×2 shifted for structures and 2×2 shifted for energies, which are extrapolated from a Gaussian smearing of 0.2 eV. Each energy had a search for lower electronic states. rev-vdW-DF2's also tested for a magnet, and the other methods have spin only where it found one. Wavenumbers are with the slab held still, so by the reduced mass the stretch of a bond to one of its atoms is too low, by up to about half where that atom is much the lighter. Reactants and products are each at their lowest found, and apart, from runs that aren't among those timed here. For a metal complex that any cycle doses, a whole silane, H2, O2, O3 and N2O, that is only among the forms in which it lands from the gas. Free molecules and solids were relaxed in rev-vdW-DF2 too, in cells and meshes of their own, and each method has one cutoff for them and the slab. Atoms count as bonded within 1.22 times the sum of their covalent radii plus 0.1 Å, and hollows of different stacking aren't told apart.", "search": "The learned potential PET-MAD began 36 scans and 80 guesses with the bonds half made, and refined the lowest. Another learned potential climbed from 32 copies of the lowest tops. DFT tried 4 of the lowest paths, and a lower one may exist. Moves between sites and conformers are taken to be faster than the step. One calculator jumped between all these structures, which is the likely cause of any warning on its trajectory's energy.", "known_errors": ["Against 15 barriers of small molecules on Ru, Rh, Ir and NiAl, derived from measurements (three are those of functionals that match molecular beams, one of them RPBE), the mean absolute error was 0.41 eV (46% of the mean size) in rev-vdW-DF2, 0.50 (55%) in r²SCAN+rVV10, 0.35 (39%) in optB88-vdW and 0.16 (18%) in RPBE. On average rev-vdW-DF2 put the 7 from the gas 0.56 eV (77%) too low, the 5 splittings on the surface 0.29 eV (31%) too low and the 3 recombinations 0.28 eV (22%) too high. In rev-vdW-DF2, 29 differences between them of over 0.2 eV (0.87 on average) were 58% off, and 86% had the right sign. So rev-vdW-DF2 missed our pass mark (0.2 eV and 25%, with differences under 50% off and 85% right in sign). RPBE met it. Trends between faces are barely tested. No measured case had a halogen, a precursor or a large ligand, or was on Mo or a silicide.", "A random 162 steps were searched again on PET-MAD alone, about three times as hard and from another seed. In rev-vdW-DF2 its top was over 0.1 eV lower (about 14% of a typical barrier) in 24, and that much higher in 11. Only 10 of the lower ones were converged saddles that lead to the products, and those were at most 0.5 eV lower.", "As a test of the program alone, VASP made r²SCAN+rVV10 single points on the same structures for 1099 steps of smaller fragments without spin. Its barriers differed from our DFT code's by a mean 0.004 eV (0.6% of their mean size), and by at most 0.03."], "outcome": "On the lowest proposed path DFT couldn't converge this step's saddle, so the barrier is only an estimate, which may be too high or too low. The top is no stationary point: DFT relaxed it with its reacting coordinates held where PET-MAD's path was highest, and with springs on any other bond within the adsorbate that was about to part. ", "reaction_energy_eV": {"rev-vdW-DF2": -1.75, "r²SCAN+rVV10": -1.92, "optB88-vdW": -1.56, "RPBE": -1.62, "range": "0.36 eV, 21% of their mean size (0.36 eV without RPBE)", "signs": "agree"}, "in_rev-vdW-DF2": {"apart": {"SiI3N(C(CH3)(NCH3))(CH3)*": "N to 1 Ni; I to 1 Ni (×2)", "Me-amd*": "N to 1 Ni; N to 1 Si", "SiI3*": "I to 1 Ni; Si to 2 Ni; I to 2 Ni"}, "at_the_top": {"bonds_to_the_slab_Å": {"N5–Ni(s)": [1.96], "I17–Ni(s)": [2.59], "I18–Ni(s)": [2.5]}, "own_bonds_Å": {"C1–N5": 1.47, "N5–C6": 1.3, "C6–C7": 1.51, "C6–N11": 1.42, "N11–C12": 1.48, "N11–Si16": 1.82, "Si16–I17": 2.54, "Si16–I18": 2.5, "Si16–I19": 2.51}, "bader_charge_e": 0.06, "bader_charges_e": {"C1": 0.3, "N5": -1.09, "C6": 0.96, "C7": 0.01, "N11": -1.39, "C12": 0.28, "Si16": 1.67, "I17": -0.23, "I18": -0.28, "I19": -0.42}, "work_function_eV": {"clean": 4.96, "with_it": 4.02}, "d_band_centre_of_the_bonded_atoms_when_clean_eV": -1.44, "largest_move_of_a_slab_atom_Å": 0.29, "wavenumbers_cm-1": "19 25 32 42 49 61 70 76 96 98 111 120 128 140 170 176 199 210 251 275 351 363 379 393 480 495 551 650 798 943 985 1015 1058 1072 1092 1095 1130 1235 1348 1375 1398 1405 1415 1421 1439 1442 1447 1550 2898 2922 2943 2976 2992 3004 3014 3022 3060"}}, "notes": ["SiI3N(C(CH3)(NCH3))(CH3)* is taken as it lands from the gas, with no full bond from its Si to the slab. A form with one may be much lower, and may be the one in which it lands on another face.", "Whatever has over nine atoms other than H is in a wider cell than the rest. Each energy is taken against its own cell's clean slab.", "Past the top further bonds part, to give Me-amd* + SiI2* + I*, so the path doesn't end at the equation's products, and any backward rate follows only from detailed balance."], "run_times": ["a search for a fragment's poses with the learned potential PET-MAD (127 atoms): 2,320 s on 16 vCPUs (Intel Xeon).", "a search for a step's saddles with the learned potential PET-MAD (127 atoms): 5,324 s on 16 vCPUs (Intel Xeon).", "rev-vdW-DF2 search for a saddle and its ends in our DFT code, with the learned potential PET-MAD choosing the steps (127 atoms): 9,062 s on 16 vCPUs (AMD EPYC).", "rev-vdW-DF2 relaxation of a slab in our DFT code (108 atoms): 70 s on 16 vCPUs (AMD EPYC).", "rev-vdW-DF2 single point on a slab in our DFT code, with a search for lower electronic states, 3 runs (108 to 127 atoms): 65 to 739 s each on 16 vCPUs (AMD EPYC).", "r²SCAN+rVV10 single point on a slab in our DFT code, with a search for lower electronic states, 2 runs (108 to 127 atoms): 272 to 605 s each on 16 vCPUs (AMD EPYC, Intel Xeon).", "optB88-vdW single point on a slab in our DFT code, with a search for lower electronic states, 2 runs (108 to 127 atoms): 76 to 79 s each on 16 vCPUs (AMD EPYC).", "RPBE single point on a slab in our DFT code, with a search for lower electronic states, 2 runs (108 to 127 atoms): 47 to 70 s each on 16 vCPUs (AMD EPYC).", "searches for saddles and their ends with a learned potential, and not DFT (127 atoms): 34 s on one shared H100.", "rev-vdW-DF2 force constants of an adsorbate by finite differences in our DFT code, 4 runs (127 atoms): 599 to 2,120 s each on 16 vCPUs (AMD EPYC, Intel Xeon)."]}